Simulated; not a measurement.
{"formula": "BP", "space_group": "F-43m", "property": "point defect", "of": {"defect": "P vacancy"}, "method": {"name": "r²SCAN supercell at one k-point, searched from several starting structures in PBEsol, corrected for its size, and set against HSE06's band edges, with the energies of the states that are stable or nearly so from a larger supercell of 128 atoms", "program": "VASP 6.6.1, with our DFT code for the band edges and the permittivity, and pydefect 0.10.1 for the correction", "known_error": "Seven anion vacancies' levels were 0.6 eV from measured ones on average; formation energies were 0.5 eV off for Schottky and Frenkel pairs, nearly all in halides, and a like calculation of neutral oxygen vacancies was 0.8 eV off; those tests had no larger supercell."}, "notes": ["The remaining notes are on the crystal's structure and ground state.", "The gap in r²SCAN is typically 20 to 30% too narrow, by our tests."], "values": {"host_band_gap_eV": 1.96, "stable_charges": [1, -1, -2], "further_charges_may_be_stable": true, "transition_levels": [{"charges": "+1/-1", "above_valence_band_eV": 0.88, "below_conduction_band_eV": 1.08}, {"charges": "-1/-2", "above_valence_band_eV": 1.49, "below_conduction_band_eV": 0.47}], "formation_energy_with_fermi_level_at_valence_band_top_eV": {"+1": 4.03, "0": 5.0, "-1": 5.79, "-2": 7.29, "-3": 9.67}, "formation_energy_with_fermi_level_in_mid_gap_eV": 4.81, "growth_for_these_energies": {"favours_the_defect": "most", "chemical_potentials_from_elements_at_0_K_eV": {"P": -0.71}, "in_equilibrium_with": ["solid B₆P from the Materials Project"]}, "opposite_growth": {"chemical_potentials_from_elements_at_0_K_eV": {"P": 0.0}, "in_equilibrium_with": ["elemental P"], "adds_to_formation_energy_eV": 0.71}, "unpaired_electrons": {"+1": 0, "-1": 0, "-2": 1}, "capture_of_a_carrier": {"charge_before": 1, "captures": "electron", "zero_phonon_line_eV": 0.99, "relaxation_energy_eV": 0.08, "mean_phonon_energy_meV": null, "huang_rhys_factor": null, "classical_barrier_to_nonradiative_capture_eV": null, "emission_peak_if_radiative_eV": 0.91, "emission_width_at_300_K_eV": 0.15}}, "structure": {"cell": {"a": 4.537}, "sites": [["B", "4a", 0, 0, 0], ["P", "4c", 0.25, 0.25, 0.25]], "relaxed_in": "r²SCAN", "starting_structure": "a measured one from the Crystallography Open Database"}, "ground_state": {"method": "r²SCAN", "program": "our DFT code", "energy_above_hull_meV_per_atom": 0, "magnetic_order": "none"}, "notes_on_the_results": {"notes": ["Charges from +3 to −3 were calculated, in a supercell of 54 atoms whose images lie 9.6 Å apart. There, at one mean-value k-point, away from Γ, VASP relaxed 21 defect structures with PBEsol, and then, with r²SCAN, the best at each charge that the defect held. A relaxation stops, often at its first step in the second functional, once it is predicted to gain under 4 meV more in the first or 8 meV in the second, and that gain is counted. One that runs out of steps may have up to 50 meV left. The size correction (after Kumagai and Oba) uses a static permittivity of 8.8.", "Aligned by the mean electrostatic potential, HSE06's valence-band top lies 0.39 eV below r²SCAN's, and its conduction-band bottom 0.13 eV above r²SCAN's, whose gap is 1.44 eV with the supercell's settings. Unless it is said below, a deep level stays put while those edges move, so its depth changes by that edge's shift.", "With r²SCAN, VASP also relaxed the states that are stable or nearly so in a larger supercell, of 128 atoms whose images lie 12.8 Å apart, and corrected them likewise. That changed their energies by 0.00 eV at +1, +0.14 eV at 0, +0.35 eV at −1, +0.34 eV at −2 and +0.38 eV at −3. The results include those changes, while the structures, the relaxation that follows a capture and any other state's energy are the first cell's. Counting from the valence-band top, the first cell alone gave (+1/−1) at 0.71 eV; (−1/−2) at 1.50 eV. A still larger cell might move (+1/−1) and the formation energy by up to as much again, either way.", "The level (+1/−1) takes more than one electron at once, but there the charge 0 lies 0.09 eV higher, so near that a negative U isn't shown.", "At a charge of +1, its 4 nearest B (at first 1.96 Å away) move about 0.2 Å outwards. At a charge of −1, one B atom nearby moves 2.4 Å, into the empty site, and then has 3 B at 1.74 to 1.77 Å. At a charge of −2, with one unpaired electron and 51% of the atoms' spin on two P, one B atom nearby moves 2.3 Å, into the empty site, and then has 3 B at 1.75 Å.", "At a charge of +1 the defect can capture an electron from the conduction-band bottom, which frees 0.99 eV. The atoms then move, by 0.5 amu^½ Å in mass-weighted distance, and give 0.08 eV to phonons, so the emission peaks at 0.91 eV. They relax too little within the cell for the phonons' energy to be told from noise, but by a classical estimate the band is 0.15 eV wide at half its height at 300 K. As it came, that energy is 68 meV, for a Huang–Rhys factor of 1.2, which is only for information. The two states' parabolas cross 2.6 eV up, which is the classical barrier to capture without light. Any error in HSE06's gap passes into these energies. This capture is at the level (+1/0), 0.98 eV above the valence-band top and 0.99 eV below the conduction-band bottom. That isn't among the levels above, since the state at a charge of 0 misses being stable by 0.09 eV where it comes nearest. In that state, with one unpaired electron and 56% of the atoms' spin on two B, its 4 nearest B (at first 1.96 Å away) move about 0.15 Å outwards. With so little relaxation the barrier can't be told from noise either. In our tests in GaN, this method's emission peaks were 0.15 to 0.9 eV too low.", "The size correction reaches 3.1 eV in the first supercell, so the energy at a charge of −2 and −3 is less sure. At a charge of −1 and −2 it has in effect become B on P's site beside a vacancy of B. No barrier to that change was calculated, so a plain vacancy may persist, with other levels. Only the nearest neighbours are listed, so longer bonds may be left out."]}, "run_times": {"this_property": ["Our DFT code, r²SCAN single point (2 atoms, 7×7×7 k-mesh): 2 s on 4 vCPUs (AMD EPYC).", "Our DFT code, HSE06 single point with band energies (2 atoms, 9×9×9 k-mesh, bands at 3 k-points): 10 s on 16 vCPUs (AMD EPYC).", "Our DFT code, r²SCAN single point with band energies (2 atoms, 9×9×9 k-mesh, bands at 4 k-points): 2 s on 4 vCPUs (AMD EPYC).", "Our DFT code, r²SCAN DFPT Γ-point phonons, permittivity and Born charges with their ground state (2 atoms, 7×7×7 k-mesh, 7×7×7 k-mesh for the density and further k-points of its own for the field's response): 4 s on 4 vCPUs (AMD EPYC).", "pydefect, finite-size charge corrections, 27 runs: 2 to 3 s each on 4 vCPUs (AMD EPYC), summing to 57 s.", "Its runs, timed or not, include those on the perfect crystal, and any on an element, but not those behind its hull of competing phases."]}}